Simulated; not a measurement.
{"formula": "Ag2HgSCl2", "space_group": "Cmc2_1", "property": "band gap", "method": {"name": "HSE06, without phonons or spin–orbit coupling, but for the values that name the coupling", "program": "dft", "known_error": "In our tests on 80 compounds of Cu or Ag, HSE06 missed the measured gap by 0.35 eV on average, and was usually too narrow."}, "notes": ["HSE06's band edges were sought on its k-mesh, at points where the ground state's bands lie at or near their edges, and where its own levels pointed to a narrower gap. So a place that symmetry doesn't fix is usually taken from those bands, and is only rough.", "The change that spin–orbit coupling makes to the gap is from HSE06 made self-consistent with it.", "Coordinates of k are in the reciprocal axes of the conventional cell."], "caution": "The crystal's structure or ground state is in some doubt; see the notes after the results.", "structure": {"cell": {"a": 14.518, "b": 6.122, "c": 6.322}, "sites": [["Ag", "8b", 0.1643, 0.1174, 0], ["Hg", "4a", 0, 0.4851, 0.3642], ["S", "4a", 0, 0.2092, 0.1002], ["Cl", "8b", 0.1699, 0.2981, 0.6083]], "relaxed_in": "r²SCAN+rVV10", "starting_structure": "a calculated one, made by putting other elements into a structure from the Materials Project or the Crystallography Open Database and relaxing it with the learned potential PET-OMat"}, "values": {"band_gap_eV": 2.48, "gap_type": "indirect", "valence_top_at": "near k = (0, 0.55, 0)", "conduction_bottom_at": "Γ", "least_direct_gap_eV": 2.94, "least_direct_gap_at": "Γ", "band_gap_with_spin_orbit_eV": 2.48, "least_direct_gap_with_spin_orbit_eV": 2.93}, "ground_state": {"method": "r²SCAN+rVV10", "program": "dft", "energy_above_hull_meV_per_atom": 31, "band_gap_eV": 1.58, "band_gap_with_spin_orbit_eV": 1.58, "magnetic_order": "none"}, "notes_on_the_results": {"notes": ["The remaining notes are on the crystal's structure and ground state.", "The crystal's relaxation moved far from the starting structure."]}, "run_times": {"this_property": ["HSE06 single point with band energies, 2 runs (12 atoms): 18 s (3×3×3 k-mesh, bands at 1 k-point) and 66 s (36 k-points, bands at 3 k-points) on 16 vCPUs (Intel Xeon).", "HSE06+SOC single point with band energies (12 atoms, 3×3×3 k-mesh, bands at 1 k-point): 2.6 min on 32 vCPUs (Intel Xeon).", "Together these used 1.8 vCPU-hours."]}}